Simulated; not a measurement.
{"formula": "BaScMgBi2", "space_group": "I-4m2", "property": "magnetic ground state among collinear orders", "method": {"name": "r²SCAN+rVV10", "program": "dft", "known_error": "On metals with no moment on V to Ni or in an f shell in our tests, it told rightly whether a magnet has a net moment or is an antiferromagnet in 4 of 7, gave moments to 7 of 18 that have no magnetic order, and made weak magnets' moments several times too large. Its competing phases and elements may have used any of our builds. Put on one zero, their energies agreed within 0.13 meV per atom in nine of ten, but about one magnetic run in fifty ended in another state."}, "notes": ["The moments are spins alone, and a site's is that within a sphere whose radius is about 0.4 of its atom's shortest bond.", "The values with spin–orbit coupling rest on a further run, with no atom moved and the spins started along c. All the others leave it out."], "caution": "Some of these results are doubtful; see the notes after them.", "values": {"magnetic_order": "antiferromagnetic", "kind_of_order_is_decided_in_this_method": false, "net_moment_μB_per_formula_unit": 0.0, "site_moments_μB": {"Ba": [0.04, -0.04, 0.0], "Sc": [0.25, -0.25]}, "with_spin_orbit": {"sizes_of_spin_moments_μB": {"Sc": 0.24}}, "without_it_on_the_same_k_points": {"sizes_of_spin_moments_μB": {"Sc": 0.25}}, "list_of_orders": [{"order": "parallel spins", "energy_meV_per_magnetic_atom": 0}, {"order": "spins opposed in none of the Sc–Sc pairs at 4.64 Å and all at 8.12 Å", "energy_meV_per_magnetic_atom": 4.4}, {"order": "the ground state's order (spins opposed in 1/4 of the Sc–Sc pairs at 4.64 Å and 3/4 at 8.12 Å)", "energy_meV_per_magnetic_atom": 5.1}, {"order": "no moments", "energy_meV_per_magnetic_atom": 19.3}]}, "structure": {"cell": {"a": 4.642, "c": 14.833}, "sites": [["Ba", "2a", 0, 0, 0], ["Sc", "2c", 0, 0.5, 0.25], ["Mg", "2d", 0, 0.5, 0.75], ["Bi", "4e", 0, 0, 0.3738]], "relaxed_in": "r²SCAN+rVV10", "starting_structure": "a calculated one from the Alexandria database"}, "ground_state": {"method": "r²SCAN+rVV10", "program": "dft", "energy_above_hull_meV_per_atom": 67}, "notes_on_the_results": {"notes": ["By their coarse meshes of k-points, the list's energies can be several meV off.", "The magnetic order is undecided, since the lowest states are too close to rank with confidence. One of them has a net moment of 0.7 μB per formula unit, and the values are for another. Spins are opposed in 1/4 of the Sc–Sc pairs at 4.64 Å and in half at 6.57 Å. DFT often gives a metal weak moments that the real one lacks, so this one's may not be real.", "This is the lowest state found from six collinear starts. The list's distances and energies, per Sc, are from rougher runs with fewer k-points, on the structure relaxed from parallel spins. With the two compared states relaxed and with the full k-points, this state lies 0.6 meV per Sc below parallel spins.", "In its magnetic order, a distortion shifts atoms by up to 0.05 Å, which is averaged out in the structure that is given."]}}